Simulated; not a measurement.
{"formula": "Cr2VS4", "space_group": "Cm", "property": "band gap", "method": {"name": "HSE06, without phonons or spin–orbit coupling", "program": "dft", "known_error": "In our tests on 44 magnetic insulators of 3d metals, HSE06 missed the measured gap, mostly an edge of absorption, by 0.7 eV on average, and was usually too wide."}, "notes": ["Whether the gap is direct is judged in the zone of the magnetic cell, which is twice as large as the crystal's primitive cell and folds its bands.", "HSE06 can open a false gap in a magnetic chalcogenide, pnictide or intermetallic compound of V, Cr, Fe, Co or Ni that is really a metal, or make a real gap far too wide: in one of our tests three times the measured one.", "The remaining notes are on the crystal's structure and ground state.", "r²SCAN can choose the wrong magnetic order, or give one to a crystal that really has none."], "caution": "The crystal's structure or ground state is in some doubt; see the notes after the results.", "structure": {"cell": {"a": 12.637, "b": 3.417, "c": 6.069, "beta": 117.85}, "sites": [["Cr", "2a", 0, 0, 0], ["Cr", "2a", 0.2648, 0, 0.2825], ["V", "2a", 0.5204, 0, 0.5614], ["S", "2a", 0.1377, 0, 0.8425], ["S", "2a", 0.3807, 0, 0.7339], ["S", "2a", 0.6302, 0, 0.3092], ["S", "2a", 0.8897, 0, 0.2449]], "relaxed_in": "r²SCAN", "starting_structure": "a calculated one from the Materials Project"}, "values": {"band_gap_eV": 1.06, "gap_type": "indirect", "least_direct_gap_eV": 1.21}, "ground_state": {"method": "r²SCAN", "program": "dft", "energy_above_hull_meV_per_atom": 45, "band_gap_eV": 0.33, "magnetic_order": "antiferromagnetic"}, "notes_on_the_results": {"notes": ["The remaining notes are on the crystal's structure and ground state.", "The crystal lies 45 meV per atom above another structure of this formula, one from the Materials Project in space group C2/m.", "In its magnetic order, a distortion strains the crystal by up to 0.4% and shifts atoms by up to 0.07 Å, which is averaged out in the structure that is given."]}, "run_times": {"this_property": ["HSE06 single point with band energies (14 atoms, 48 k-points, bands at 12 k-points, spin-polarised): 59 s on 16 vCPUs (AMD EPYC)."]}}